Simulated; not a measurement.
{"formula": "ScMg2Hf", "space_group": "P4mm", "property": "optical response and colour of a metal", "method": {"name": "r²SCAN", "program": "dft", "known_error": "In our tests on 21 metals, its reflectance near 633 nm missed the measured one by 4 percentage points in the median, but by 19 to 28 in copper, TiN and AuAl₂, and in an earlier test by 38 in VN."}, "notes": ["The spectrum is that of independent particles, without local fields or spin–orbit coupling. The free electrons' damping isn't calculated, but taken as 0.1 eV. The transitions between bands are smeared by 0.1 eV, and their lifetimes, which would smooth peaks and dips, are left out.", "A reflectance is a flat surface's at normal incidence, and the colour is that of its mirror reflection in daylight. They and ε are means over polarisations. The film is free-standing and has that mean ε, and the sunlight is AM1.5G. The sphere is far smaller than the wavelength, and a value for a range is a mean over photon energy. The dip is the lowest clear local minimum from 390 to 750 nm, and its place is only rough.", "The lowest plasmon is taken as the first energy at which ε₁ rises through zero with an ε₂ under 2, or under 5 if that zero is sharp. The strongest peak of energy loss can lie far higher. Over 8 eV ε₁ often grazes zero, so the plasmon can be many eV wide, and another zero could have counted. Its energy hasn't been tested against measurement."], "structure": {"cell": {"a": 3.212, "c": 8.804}, "sites": [["Sc", "1a", 0, 0, 0], ["Mg", "1a", 0, 0, 0.4919], ["Mg", "1b", 0.5, 0.5, 0.7348], ["Hf", "1b", 0.5, 0.5, 0.2384]], "relaxed_in": "r²SCAN", "starting_structure": "a calculated one from the Alexandria database"}, "values": {"unscreened_plasma_energy_of_free_electrons_eV": 3.4, "least_unscreened_plasma_energy_over_polarisations_eV": 1.87, "polarisation_of_plasmon_and_onset": "across c", "lowest_plasmon_eV": 13.24, "interband_onset_eV": null, "reflectance_percent": {"450 nm": 64, "550 nm": 60, "633 nm": 60, "650 nm": 60}, "permittivity_at_633_nm": {"ε1": -3.1, "ε2": 25}, "dip_in_reflectance": {"wavelength_nm": 650, "reflectance_percent": 59}, "interband_ε2": {"0.5 eV": 31, "0.75 eV": 52, "1 eV": 35, "1.25 eV": 45, "1.5 eV": 35, "2 eV": 25, "3 eV": 12, "5 eV": 3.4}, "plasmonic_quality_−ε1/ε2_at_633_nm": 0.13, "colour_CIELAB": {"L*": 82, "a*": -1, "b*": -2, "C*": 2}, "sunlight_absorbed_by_an_opaque_piece_percent": 37, "daylight_through_a_10_nm_film_percent": 18, "width_of_hyperbolic_range_eV": 0.01, "absorption_of_a_small_sphere_in_water_um2_per_um3": {"400 to 700 nm": 14, "700 to 1350 nm": 3.9}, "mean_interband_ε2_from_800_to_2500_nm": 42}, "ground_state": {"method": "r²SCAN", "program": "dft", "energy_above_hull_meV_per_atom": 0, "magnetic_order": "none"}, "notes_on_the_results": {"notes": ["The free electrons' plasma energy is 3.40 eV (4.0 across c and 1.9 along c). The plasmon is given for light polarised across c, where the crystal conducts best. That polarisation's ε₁ first rises through zero at 0.54 eV, but with an ε₂ of 45 that is too damped to count as a plasmon. The lowest zero that is sharp, or has little loss, is the plasmon at 13.24 eV.", "Up to 8 eV, the mean ε₂ of the transitions between bands has local peaks of 53 at 0.7 eV and 45 at 1.3 eV. For light polarised across c, the ε₂ of the transitions between bands is already over 1 at 0.3 eV, the lowest energy that is looked at, so no onset is given. A clear window, in which it stays under 1 just above the plasmon, is looked for only where the plasmon lies under 5 eV.", "The absorption of a small sphere of it in water has no strong, clear peak between 0.5 and 5 eV, but rises to 156 μm² per μm³ by 5 eV. The sphere's plasmon needs ε₁ near −3.5 and a small ε₂.", "From 1.30 eV to 1.72 eV, ε₁ is negative for one polarisation and positive for another, and that is the widest of several such stretches. But to count as hyperbolic it has to be larger in size than ε₂ in both, and no such range is 0.05 eV wide. Within that stretch it comes nearest at 1.38 eV, where ε is −6.4 + 41i across c and 7.1 + 43i along c."]}, "run_times": {"this_property": ["r²SCAN single point with independent-particle optics (4 atoms, 726 k-points, 37 empty bands, k·p interpolation between the k-points): 4.6 min on 4 vCPUs (AMD EPYC)."]}}